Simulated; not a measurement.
{"formula": "RaLaZnAmO5", "space_group": "Fmmm", "property": "orbital make-up of the electronic states", "method": {"name": "r²SCAN, with Löwdin's projections of the states", "program": "our DFT code", "known_error": "In our tests on 61 crystals, our DFT code and VASP agreed within 0.05 eV on a centre and 1 point on a share nine times in ten, but another choice of orbitals often changes a share by 10 to 60% of itself, and typically moves a centre by 0.1 eV, or by 0.3 for an early metal's d and 0.7 for a metal's p."}, "notes": ["Our DFT code projects the states on free atoms' orbitals, made orthogonal by Löwdin's method, and our own script averages over energy, so counts and shares are approximate.", "A shell's centre is the mean energy of the middle 80% of its filled states, over all its element's atoms, and its marks are the means around their 10% and 90% points. Its count includes its share of the bonds, so a formally empty shell has one too.", "What a shell has below the lowest energy that is counted, as in the 2s bands of N, O and F, is left out, so its count can be short.", "In our tests against measurement (in arXiv:1505.05245 and arXiv:2007.11150), r²SCAN put the d states of Zn and Cd 1.6 to 3.2 eV too high.", "Energies are from the valence-band top, and states are counted down to −12 eV, or −17 for Zn 3d. A shell may have gaps between its marks, so its centre is a mean and needn't be a level. Weight in a distant band can pull a mark far out, and the centre too.", "In reality the 5f states of Am are much changed by spin–orbit coupling and by correlation, which are left out, so their figures are only a rough guide.", "The shares of the highest filled and the lowest empty state are means over any states that are degenerate with them. Those within 0.3 eV can differ, since a flatter band nearby can outweigh that state.", "The rest of the states lies in shells that aren't named, such as most elements' outer s, or in no orbital, as between the atoms. Most metals' empty p shells aren't projected on, so their neighbours' counts and shares take in part of that weight.", "The empty d shell of Ra is projected on for the shares, and not for the counts.", "The d shells of Ra, La and Am are wide enough to take in part of the neighbours' states, so their weight in the filled states can be too high.", "The f shell of La is empty in the free atom, so its count is mixed in from other states, and its weight in the filled states depends much on the projection.", "The remaining notes are on the crystal's structure and ground state.", "Nearly all the compounds of Am and Ra from which the hull is built are copies of like elements' compounds, so a missing competing phase is likelier than usual.", "A partly filled 5f shell has several states in r²SCAN, and a calculation can end in one that is up to 0.1 eV per atom above the lowest, with another gap and another ranking of the magnetic orders. In our tests against measurement, r²SCAN bound trivalent americium too weakly, by about 0.8 eV for each Am atom, and tetravalent by 0.4. So it can make americium divalent where it really isn't.", "The ground state's moments on americium are the spins alone, without the orbital moments that spin–orbit coupling brings. In trivalent americium, the usual kind, the orbital moment cancels the spin, so americium may really have no moment.", "r²SCAN puts the filled 5f levels of americium too high and the empty ones too low, so the real gap may be much wider than r²SCAN's, as it was by 1.5 to 2 eV in our tests of three dioxides.", "The ground state's two gaps alone don't show whether spin–orbit coupling has inverted the bands.", "With spin–orbit coupling a gap in r²SCAN is usually too narrow, unless the bands are inverted, so it needn't be nearer the real one than the gap without.", "r²SCAN can choose the wrong magnetic order, or give one to a crystal that really has none."], "caution": "The crystal's structure or ground state is in some doubt; see the notes after the results.", "values": {"filled_shells": {"La 5d": {"electrons_per_atom": 1.2, "centre_eV": -3.71, "lower_mark_eV": -6.3, "upper_mark_eV": -2.4}, "La 4f": {"electrons_per_atom": 0.2, "centre_eV": -2.77, "lower_mark_eV": -4.6, "upper_mark_eV": -1.6}, "Zn 3d": {"electrons_per_atom": 9.9, "centre_eV": -6.39, "lower_mark_eV": -6.7, "upper_mark_eV": -4.0}, "Am 6d": {"electrons_per_atom": 1.2, "centre_eV": -3.73, "lower_mark_eV": -6.8, "upper_mark_eV": -2.3}, "Am 5f": {"electrons_per_atom": 6.2, "centre_eV": -0.77, "lower_mark_eV": -2.5, "upper_mark_eV": -0.2}, "O 2p": {"electrons_per_atom": 5.0, "centre_eV": -3.12, "lower_mark_eV": -5.3, "upper_mark_eV": -1.9}}, "shares_within_0.3_eV_of_the_valence_band_top_percent": {"Am 5f": 84, "O 2p": 12, "Am 6d": 1, "the rest": 2}, "shares_within_0.3_eV_of_the_conduction_band_bottom_percent": {"Am 5f": 87, "O 2p": 9, "Am 6d": 1, "Ra 6d": 1, "the rest": 2}, "shares_of_the_highest_filled_state_percent": {"Am 5f": 79, "O 2p": 18, "Am 6d": 1, "the rest": 1}, "shares_of_the_lowest_empty_state_percent": {"Am 5f": 88, "O 2p": 8, "Ra 6d": 1, "the rest": 2}, "other_spins_edge_below_the_valence_band_top_eV": 1.41, "other_spins_edge_above_the_conduction_band_bottom_eV": 2.05, "top_and_bottom_have_opposite_spins": false}, "structure": {"cell": {"a": 9.662, "b": 9.762, "c": 11.677}, "sites": [["Ra", "8f", 0.25, 0.25, 0.25], ["La", "8h", 0, 0.1766, 0], ["Zn", "8i", 0, 0, 0.2492], ["Am", "8g", 0.3241, 0, 0], ["O", "8e", 0.25, 0.25, 0], ["O", "16m", 0, 0.141, 0.3679], ["O", "16n", 0.1457, 0, 0.1304]], "relaxed_in": "r²SCAN", "starting_structure": "a guess, made by putting other elements into another crystal's structure, with its cell estimated from like compounds, by learned potentials and a fit to DFT's volumes"}, "ground_state": {"method": "r²SCAN", "program": "our DFT code", "energy_above_hull_meV_per_atom": 29, "magnetic_order": "ferromagnetic", "kind_of_order_is_decided_in_this_method": false}, "notes_on_the_results": {"notes": ["The remaining notes are on the crystal's structure and ground state.", "The magnetic order is undecided, since the lowest states are too close to rank with confidence.", "The gap depends on the order: in r²SCAN and on the same k-points, another state, with opposed spins and no net moment, has a gap that is 0.11 eV wider.", "A distortion to a lower symmetry shifts atoms by up to 0.04 Å, which is averaged out in the structure that is given."]}, "run_times": {"this_property": ["Our DFT code, r²SCAN single point with density of states, 2 runs (36 atoms, 75 k-points, 400-point k-mesh for the density of states, spin-polarised): 17 to 18 min each on 16 vCPUs (Intel Xeon).", "Of these, the runs added for the analysis of the shells (methods run: r²SCAN) used 4.9 vCPU-hours.", "Of these, the runs added for the analysis of the band edges (methods run: r²SCAN) used 4.6 vCPU-hours.", "A calculation may also rest on runs that weren't added for it."]}}